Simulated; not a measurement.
{"formula": "Mn2Co4Zn2C", "space_group": "I4/mmm", "property": "magnetic ground state among collinear orders", "method": {"name": "r²SCAN", "program": "dft", "known_error": "On metals of V to Ni other than oxides and halides in our tests, it told rightly whether a magnet has a net moment or is an antiferromagnet in 82 of 96, made strong magnets' net moments 14% too large on average, and gave moments to 13 of 22 that have no magnetic order. Its competing phases and elements may have used any of our builds. Put on one zero, their energies agreed within 0.13 meV per atom in nine of ten, but about one magnetic run in fifty ended in another state."}, "notes": ["The moments are spins alone, and a site's is that within a sphere whose radius is about 0.4 of its atom's shortest bond.", "Moments that are too large can reverse the polarisation's sign, as they do in iron.", "r²SCAN puts the magnetic metals Cr, Fe and Co too low in energy beside many of their compounds, so one that has been made can seem unstable, most of all where that element is among its competing phases.", "In our tests r²SCAN made most magnetic metals' net moments too large, a few by over half. A weak moment can be several times too large, and even a large one may not be real."], "caution": "Some of these results are doubtful; see the notes after them.", "structure": {"cell": {"a": 5.382, "c": 6.953}, "sites": [["Mn", "4e", 0, 0, 0.2772], ["Co", "8h", 0.2511, 0.2511, 0], ["Zn", "4d", 0, 0.5, 0.25], ["C", "2a", 0, 0, 0]], "relaxed_in": "r²SCAN", "starting_structure": "a calculated one from the Alexandria database"}, "values": {"magnetic_order": "ferromagnetic", "kind_of_order_is_decided_in_this_method": true, "net_moment_μB_per_formula_unit": 11.02, "magnetisation_T": 1.28, "site_moments_μB": {"Mn": 2.72, "Co": 1.37, "Zn": -0.08, "C": -0.26}, "spin_polarisation_at_fermi_level_percent": -41, "list_of_orders": [{"order": "parallel spins", "energy_meV_per_magnetic_atom": 0}, {"order": "spins opposed in none of the Co–Mn pairs at 2.45 Å, half of the Co–Co pairs at 2.70 Å and half of the Co–Mn pairs at 2.71 Å", "energy_meV_per_magnetic_atom": 87}, {"order": "spins opposed in none of the Co–Mn pairs at 2.45 Å, none of the Co–Co pairs at 2.70 Å and all of the Co–Mn pairs at 2.71 Å", "energy_meV_per_magnetic_atom": 96}]}, "ground_state": {"method": "r²SCAN", "program": "dft", "energy_above_hull_meV_per_atom": 100}, "notes_on_the_results": {"notes": ["By their coarse meshes of k-points, the list's energies can be several meV off.", "The polarisation is averaged over about 0.1 eV, and is negative since it favours the minority spin.", "This is the lowest state found from 16 collinear starts. The list's distances and energies, per Mn or Co atom, are from rougher runs with fewer k-points, on the structure relaxed from parallel spins. With the two compared states relaxed and with the full k-points, the best other state lies 53 meV per Mn or Co atom higher. The list leaves out further states, from +98 up.", "The best other state, which lay at +87 meV per Mn or Co atom in the rougher runs, has relaxed into a structure that differs from the ground state's by a strain of up to 5.9% and shifts of up to 0.08 Å. A start with parallel spins that is relaxed from there reaches no clearly lower form."]}}